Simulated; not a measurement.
{"formula": "AuPClF3", "space_group": "Pnma", "property": "orbital make-up of the electronic states", "method": {"name": "r²SCAN+rVV10, with Löwdin's projections of the states", "program": "our DFT code", "known_error": "In our tests on 61 crystals, our DFT code and VASP agreed within 0.05 eV on a centre and 1 point on a share nine times in ten, but another choice of orbitals often changes a share by 10 to 60% of itself, and typically moves a centre by 0.1 eV, or by 0.3 for an early metal's d and 0.7 for a metal's p."}, "notes": ["Our DFT code projects the states on free atoms' orbitals, made orthogonal by Löwdin's method, and our own script averages over energy, so counts and shares are approximate.", "A shell's centre is the mean energy of the middle 80% of its filled states, over all its element's atoms, and its marks are the means around their 10% and 90% points. Its count includes its share of the bonds, so a formally empty shell has one too.", "What a shell has below the lowest energy that is counted, as in the 2s bands of N, O and F, is left out, so its count can be short.", "Energies are from the valence-band top, and states are counted down to −12 eV. A shell may have gaps between its marks, so its centre is a mean and needn't be a level. Weight in a distant band can pull a mark far out, and the centre too.", "The shares of the highest filled and the lowest empty state are means over any states that are degenerate with them. Those within 0.3 eV can differ, since a flatter band nearby can outweigh that state.", "These states are calculated without spin–orbit coupling, which would split Au 5d.", "The remaining notes are on the crystal's structure and ground state.", "In a crystal of molecules, the gap in r²SCAN+rVV10 was typically 35 to 45% narrower than by G₀W₀ in our tests.", "With spin–orbit coupling a gap in r²SCAN+rVV10 is usually too narrow, so it needn't be nearer the real one than the gap without."], "caution": "Some of these results are doubtful; see the notes after them.", "values": {"filled_shells": {"Au 5d": {"electrons_per_atom": 9.5, "centre_eV": -2.97, "lower_mark_eV": -4.8, "upper_mark_eV": -1.4}, "P 3p": {"electrons_per_atom": 1.5, "centre_eV": -7.37, "lower_mark_eV": -9.2, "upper_mark_eV": -2.3}, "Cl 3p": {"electrons_per_atom": 5.6, "centre_eV": -2.11, "lower_mark_eV": -4.3, "upper_mark_eV": -0.9}, "F 2p": {"electrons_per_atom": 5.1, "centre_eV": -6.88, "lower_mark_eV": -9.1, "upper_mark_eV": -5.3}}, "shares_within_0.3_eV_of_the_valence_band_top_percent": {"Au 5d": 39, "Cl 3p": 31, "P 3p": 4, "F 2p": 2, "the rest": 24}, "shares_within_0.3_eV_of_the_conduction_band_bottom_percent": {"P 3p": 27, "Cl 3p": 6, "F 2p": 6, "Au 5d": 5, "the rest": 55}, "shares_of_the_highest_filled_state_percent": {"Au 5d": 39, "Cl 3p": 31, "P 3p": 4, "F 2p": 2, "the rest": 24}, "shares_of_the_lowest_empty_state_percent": {"P 3p": 27, "Cl 3p": 6, "F 2p": 6, "Au 5d": 5, "the rest": 56}}, "structure": {"cell": {"a": 17.828, "b": 5.348, "c": 4.513}, "sites": [["Au", "4c", 0.0314, 0.25, 0.1442], ["P", "4c", 0.1475, 0.25, -0.0056], ["Cl", "4c", 0.4172, 0.25, 0.1179], ["F", "4c", 0.1703, 0.25, 0.6653], ["F", "8d", 0.1959, 0.0299, 0.105]], "relaxed_in": "r²SCAN+rVV10", "starting_structure": "a measured one from the Crystallography Open Database"}, "ground_state": {"method": "r²SCAN+rVV10", "program": "our DFT code", "energy_above_hull_meV_per_atom": 0, "magnetic_order": "none"}, "notes_on_the_results": {"notes": ["The rest of the states lies in shells that aren't named, such as most elements' outer s, or in no orbital, as between the atoms. At the conduction-band bottom it is so large that the named shells are a poor description. Most metals' empty p shells aren't projected on, so their neighbours' counts and shares take in part of that weight.", "The remaining notes are on the crystal's structure and ground state.", "Its volume ends 7% smaller than in the measured structure from which it began. The calculation leaves out thermal and zero-point expansion."]}, "run_times": {"this_property": ["Our DFT code, r²SCAN+rVV10 single point with density of states (24 atoms, 90 k-points, 528-point k-mesh for the density of states): 47 s on 16 vCPUs (AMD EPYC)."]}}